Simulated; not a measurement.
{"formula": "BaSr", "space_group": "Fd-3m", "property": "orbital make-up of the electronic states", "method": {"name": "r²SCAN, with Löwdin's projections of the states", "program": "our DFT code", "known_error": "In our tests on 61 crystals, our DFT code and VASP agreed within 0.05 eV on a centre and 1 point on a share nine times in ten, but another choice of orbitals often changes a share by 10 to 60% of itself, and typically moves a centre by 0.1 eV, or by 0.3 for an early metal's d and 0.7 for a metal's p."}, "notes": ["Our DFT code projects the states on free atoms' orbitals, made orthogonal by Löwdin's method, and our own script averages over energy, so counts and shares are approximate."], "caution": "Some of these results are doubtful; see the notes after them.", "values": {"filled_shells": null, "shares_at_the_fermi_level_percent": null}, "structure": {"origin_choice": 2, "cell": {"a": 9.871}, "sites": [["Ba", "8a", 0.125, 0.125, 0.125], ["Sr", "8b", 0.375, 0.375, 0.375]], "relaxed_in": "r²SCAN", "starting_structure": "a calculated one from the Alexandria database"}, "ground_state": {"method": "r²SCAN", "program": "our DFT code", "energy_above_hull_meV_per_atom": 12, "magnetic_order": "antiferromagnetic"}, "notes_on_the_results": {"notes": ["A run for this analysis departs from the ground state's: a moment differs by 0.16 μB. So one of the two isn't converged, or they are in different states. For that reason its figures, which follow, don't count as the crystal's values. Filled states per atom, of the shells that this analysis covers, with their centre, and in brackets their mean energies around the 10% and the 90% mark: Ba 5p, 6.0 electrons at −14.69 eV (−14.83 to −14.56). Energies are from the Fermi level, and states are counted down to −17 eV. A shell may have gaps between its marks, and a little weight in a distant band can pull either one far out.", "A run for this analysis departs from the ground state's: a moment differs by 0.16 μB. So one of the two isn't converged, or they are in different states. For that reason its figures, which follow, don't count as the crystal's values. States at the Fermi level, per eV and per atom of each element: Ba 5d 0.854 and Sr 4d 0.570. So the states there are 53% Ba 5d, 35% Sr 4d and 12% in other orbitals. The d shells of Ba and Sr are wide enough to take in part of their neighbours' states, so their shares can be too high. All the states, of both spins, per eV and atom: 0.809 at the Fermi level. Below it they average 1.449 over 0.3 eV and 0.985 over 1.5 eV, and above it 1.382 and 1.917. Averaged over about 0.1 eV, the curve that gives those means has 1.445 at its own Fermi level, so the figures at the Fermi level depend much on how the states are smeared and sampled. Within 1.5 eV of the Fermi level, and averaged over about 0.1 eV, that density is highest (3.22) at +0.55 eV, and stays above half of that from +0.43 to +1.13 eV. It is lowest (0.48) at the lower end of that range.", "The remaining notes are on the crystal's structure and ground state.", "The crystal lies 12 meV per atom above another structure of this formula, one built by analogy in space group C2/m.", "Only some starts reach its moments, and DFT often gives such a metal moments that the real one lacks, so this one's may not be real.", "In its magnetic order, a distortion shifts atoms by up to 0.06 Å, which is averaged out in the structure that is given."]}, "run_times": {"this_property": ["Our DFT code, r²SCAN single point with density of states, 8 runs (8 atoms, 11×11×11 k-mesh for the density of states, spin-polarised): from 63 s (6×6×6 k-mesh) to 2.9 min (9×9×9 k-mesh) on 16 vCPUs (Intel Xeon), summing to 14 min.", "Of these, the runs added for the analysis of the shells (methods run: r²SCAN) used 1.7 vCPU-hours.", "Of these, the runs added for the analysis of the Fermi level (methods run: r²SCAN) used 2.0 vCPU-hours.", "A calculation may also rest on runs that weren't added for it."]}}